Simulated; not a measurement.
{"formula": "OsGe2", "space_group": "C2/m", "property": "relaxed structure and ground state", "method": {"name": "OFR2", "program": "VASP 6.6.1", "in_general": "The crystal is relaxed with density functional theory in VASP, a plane-wave PAW code, using OFR2, a meta-GGA functional that takes the density's Laplacian in place of the orbitals' kinetic energy, with spin. DFT starts from a learned potential's guess (PET-MAD or PET-OMat) where that lies near the starting structure, and from the starting structure too where the guess goes far. A few collinear magnetic orders are tried wherever a moment survives, and the relaxation keeps the starting symmetry unless such an order lowers it. All this is at 0 K, for perfectly ordered crystals, without zero-point energy, spin–orbit coupling, a Hubbard U or long-range dispersion forces. VASP gives the energies, forces and stresses, and our own optimiser moves the atoms and the cell, with the stress corrected for the finite cutoff. In our tests 14 of 17 magnets with up to four atoms gave a result, for 4 to 38 core-hours each, and most larger ones hadn't after three hours on 16 CPUs. Its stress missed its energy's slope by enough to move the volumes of elemental H, Mn and Fe by 4 to 5%, and its forces on Zr were noisy by up to 0.08 eV/Å. Two elements that it doesn't take here converged in it to energies that seem too low by over 0.1 eV per atom, and a compound could do the same.", "caveats": ["In our tests this functional took one or more elements, which it isn't run on, to energies that seem too low by over 0.1 eV per atom. A compound could do the same."]}, "values": {"volume_Å3_per_atom": 15.54, "density_g_per_cm3": 11.95, "formation_energy_eV_per_atom": -0.071, "band_gap_eV": 0.0, "magnetic_order": "none"}, "structure": {"cell": {"a": 8.97, "b": 3.106, "c": 7.667, "beta": 119.19}, "sites": [["Os", "4i", 0.1544, 0, 0.2008], ["Ge", "4i", 0.1439, 0, 0.5322], ["Ge", "4i", 0.3988, 0, 0.1095]], "relaxed_in": "OFR2", "starting_structure": "a calculated one from the Materials Project", "before_relaxation": {"space_group": "C2/m", "cell": {"a": 9.001, "b": 3.114, "c": 7.716, "beta": 119.21}, "sites": [["Os", "4i", 0.1547, 0, 0.2014], ["Ge", "4i", 0.1439, 0, 0.532], ["Ge", "4i", 0.3987, 0, 0.1086]]}}, "notes_on_the_results": {"notes": ["Relaxed OsGe₂: space group C2/m, 6 atoms in the primitive cell, 15.54 Å³ per atom, 11.95 g/cm³", "Neighbours: Os has 8 Ge at 2.50 to 2.68 Å and 3 Os (1 at 2.97 and 2 at 3.11 Å). Ge1 has 3 Ge (1 at 2.38 and 2 at 2.68 Å) and 3 Os (2 at 2.50 and 1 at 2.59 Å). Ge2 has 5 Os (2 at 2.57, 1 at 2.61 and 2 at 2.68 Å) and 3 Ge (2 at 2.83 and 1 at 3.01 Å).", "Formation energy: −0.071 eV per atom, from hcp Os (space group P6_3/mmc) and Ge (space group Fd-3m).", "Magnetism: no moments. No lower state came from starting with parallel spins.", "Band gap (OFR2): none, as the valence and conduction bands overlap, by at least 0.17 eV. The density of states at the Fermi level, averaged over about 0.1 eV, is 0.14 per eV per atom."]}, "run_times": {"this_calculation": ["VASP, OFR2 single point, 2 runs (6 atoms, light settings): 1.9 min (48 k-points, spin-polarised) and 2.1 min (240 k-points) on 4 vCPUs (AMD EPYC).", "VASP, OFR2 single point, 2 runs (6 atoms): 86 s (240 k-points, spin-polarised, light settings) and 2.8 min (525 k-points) on 16 vCPUs (AMD EPYC).", "The learned potential PET-OMat, finite-difference Hessian to precondition DFT's relaxation, 2 runs (6 atoms): 9 to 10 s each on 4 vCPUs.", "VASP, OFR2 relaxation, 2 runs (6 atoms): 3.6 min (240 k-points, 3 steps) and 4.4 min (108 k-points, 5 steps) on 16 vCPUs (AMD EPYC).", "VASP, OFR2 single point with band energies (6 atoms, 525 k-points, bands at 1,502 k-points): 18 min on 16 vCPUs (AMD EPYC).", "Together these used 8.4 vCPU-hours."]}}